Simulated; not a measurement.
{"material": "amorphous SiO₂/largely crystalline HfO₂ with an oxide layer of 75% Ta and 25% Be", "family": "dipole layers between amorphous silica and largely crystalline hafnia", "design": {"dopant": "Ta", "codopant": "Be", "share": 25}, "added_cations_1e14_per_cm2": {"Be": 1.81, "Ta": 5.44}, "method": "Learned potentials made this structure. NEP89 quenched the two films, and PET-MAD relaxed them, and then, with every mass set to 25 u, melted the middle of the stack at 5000 K, held it at 3200 K for 4.5 ps, cooled it to 1400 K in 9 ps and then to 100 K, and relaxed it. r²SCAN at 500 eV (PAW, Γ point, dipole correction) then relaxed it for up to 12 steps, towards 0.12 eV/Å. Atoms tagged 0 stayed where the potentials put them, and those tagged 2 moved as one body. The undoped stacks' and crystalline oxides' values were calculated beforehand in the DFT code, with the same PAW files. A threshold shift is the vacuum step of a blank, which is the same stack with a layer of HfO₂, less this stack's.", "check_against_measurements": "This method missed its check: for six elements, differences between mean shifts were 0.32 V off, where 0.25 was allowed and predicting no change gives 0.44. That supports a large change's direction, and not its size. The other quantities are unchecked. No measured shift was compared for Be.", "limits": "There is no silicon channel, gate metal or fixed charge, and the layer was put at the interface by hand. The potentials have no explicit long-range electrostatics. PET-MAD's energies favour large dipoles more than r²SCAN's do, so it probably exaggerates differences between layers. The slab's free faces can set its gap. The melt's height is fixed by an assumed volume for each oxide, which the added thickness mostly repeats.", "note": "This is one small glass. Its step scatters from glass to glass by 0.6 to 1.2 V, depending on the layer, so only the mean of many is a prediction. A state's shares are as the DFT code divides it among the atoms, and another division would give other shares.", "zero_of_the_shifts": "The blank only adds HfO₂ to HfO₂, which should shift nothing, yet its vacuum step lies 0.26 ± 0.05 V from that of the stack with no layer, for an unknown cause. So the zero of these shifts is unsure by about that much, and those from the blank were mostly more negative than the measured ones. This layer's mean shift is negative from the blank and positive from the stack with no layer, so the calculation doesn't show which way it moves a threshold.", "threshold_shift_of_all_cells_V": {"mean": -0.051, "standard_error": 0.069, "cells": 128, "mean_from_the_stack_with_no_layer": 0.214}, "r2SCAN": {"vacuum_step_hafnia_less_silica_eV": -1.885, "slab_gap_eV": 3.695, "highest_filled_state_shares": {"O": 0.94, "Si": 0.0, "Hf": 0.02, "Ta": 0.04, "Be": 0.0}, "lowest_empty_state_shares": {"O": 0.35, "Si": 0.0, "Hf": 0.09, "Ta": 0.56, "Be": 0.0}, "threshold_shift_V": 0.878, "largest_force_left_eV_per_angstrom": 0.052, "dopants": {"Be": {"effective_coordination_number": 2.91, "oxygen_bond_angstrom": 1.539, "share_of_its_oxygens_on_Si": 0.4, "share_of_its_oxygens_on_Hf": 0.2}, "Ta": {"effective_coordination_number": 4.9, "oxygen_bond_angstrom": 1.938, "share_of_its_oxygens_on_Si": 0.0, "share_of_its_oxygens_on_Hf": 0.67}}, "Si_O_Si_bridges": 47, "oxygens_on_one_Si": 2, "O_O_bonds": 0}, "structure_from_the_learned_potentials": {"cell_angstrom": [10.5, 10.5, 29.0], "elements": "O Si O Si O O O O O O Si O Si O O O O Si O Si O O O Si O O Si O O O O Si Si Si O O Si O Si O O O O O O O Si Si Si O Si O Si Si O Si O O O O Si O Si Si O O O O O O Si O O Hf O O Hf Hf Hf Hf O Hf O O Hf O Hf Hf Hf Hf O Hf O O O Hf O O Hf Hf O O O O O O O O O O O Hf Hf O O O O O Hf O Hf Hf O Hf Hf O O O Hf O O O O O O O Hf O O O O O O O O Ta O Be O Be O O Ta Ta Ta O O O Ta O O O O O O O O Ta O", "tags": "0111001110100100101001000110011000001110001100011101000001111011111110112112122221121222211112211221122221221212112122212112111222211211111212111111111111111111111111111", "positions_angstrom": [[3.092, 1.121, 7.455], [0.45, 8.618, 11.237], [5.4, 5.934, 9.514], [5.888, 9.098, 10.659], [2.183, 6.984, 5.663], [3.866, 6.94, 7.704], [1.79, 2.188, 9.49], [10.24, 8.188, 9.826], [2.888, 0.738, 11.417], [9.058, 6.115, 8.373], [2.908, 9.86, 10.53], [5.565, 9.463, 7.296], [1.804, 0.98, 8.42], [0.315, 5.737, 10.32], [3.583, 2.873, 5.641], [0.832, 9.074, 6.302], [9.457, 1.378, 9.85], [8.568, 6.41, 6.862], [2.0, 10.097, 9.214], [7.041, 9.083, 7.858], [3.903, 4.361, 7.938], [0.106, 7.47, 12.315], [1.005, 6.893, 7.975], [4.42, 4.039, 6.423], [9.868, 6.897, 5.973], [5.649, 7.73, 11.45], [6.987, 1.246, 11.758], [9.535, 0.22, 5.294], [8.294, 2.97, 7.923], [0.074, 8.366, 15.03], [4.424, 9.549, 10.132], [8.001, 0.454, 5.827], [0.483, 0.132, 6.029], [3.167, 1.306, 5.85], [6.786, 10.088, 5.089], [8.024, 4.979, 6.24], [3.123, 4.965, 11.51], [7.354, 5.782, 11.164], [8.325, 4.598, 11.688], [7.524, 7.674, 7.104], [7.779, 2.079, 5.648], [0.487, 0.898, 7.475], [6.947, 8.912, 9.441], [9.658, 5.053, 12.513], [7.997, 10.326, 7.356], [5.934, 3.531, 6.63], [3.774, 6.914, 6.06], [8.349, 2.545, 9.509], [2.057, 2.111, 11.094], [2.098, 8.661, 11.25], [7.532, 3.424, 6.572], [0.603, 2.051, 11.829], [3.947, 5.738, 8.811], [5.308, 9.598, 5.699], [4.627, 8.132, 5.348], [0.841, 7.464, 6.451], [4.285, 0.281, 5.282], [6.978, 1.959, 10.265], [6.507, 10.21, 11.626], [10.398, 10.063, 11.629], [9.87, 1.064, 11.404], [4.343, 5.45, 5.596], [10.374, 6.715, 9.127], [5.804, 6.17, 11.08], [8.815, 3.841, 10.334], [1.893, 5.516, 12.423], [2.97, 3.349, 11.55], [2.901, 5.596, 10.02], [8.528, 1.206, 12.301], [1.712, 0.873, 5.217], [0.386, 5.919, 11.942], [7.481, 3.61, 12.573], [3.718, 3.113, 21.905], [3.11, 6.441, 16.191], [2.537, 1.35, 20.295], [8.918, 8.359, 23.859], [1.185, 1.464, 18.673], [10.215, 3.108, 23.487], [2.304, 8.361, 22.386], [4.967, 3.109, 23.489], [6.438, 10.109, 22.097], [6.578, 1.468, 18.546], [9.584, 8.401, 17.255], [8.967, 6.608, 21.901], [9.217, 10.037, 19.714], [8.918, 1.361, 23.859], [10.215, 6.608, 23.487], [10.216, 10.108, 23.488], [7.552, 1.359, 22.384], [1.261, 4.766, 18.696], [2.658, 8.343, 20.253], [3.914, 3.064, 19.797], [5.13, 4.824, 19.963], [8.967, 10.108, 21.902], [3.669, 8.362, 23.862], [6.577, 8.24, 18.453], [7.568, 10.145, 18.183], [3.668, 4.865, 23.863], [2.302, 4.862, 22.388], [3.858, 6.681, 19.76], [1.353, 0.28, 15.808], [0.859, 4.859, 23.909], [3.668, 1.362, 23.862], [8.918, 4.86, 23.86], [1.19, 6.611, 22.098], [2.652, 6.276, 18.172], [8.969, 3.109, 21.901], [6.112, 8.358, 23.907], [10.339, 1.332, 20.149], [6.44, 3.108, 22.098], [7.818, 1.356, 20.198], [4.966, 10.108, 23.488], [3.306, 10.302, 16.233], [10.29, 8.402, 19.949], [6.111, 1.358, 23.91], [6.39, 4.737, 16.633], [1.189, 3.109, 22.1], [1.19, 10.111, 22.099], [7.553, 4.859, 22.384], [7.723, 6.489, 18.388], [2.302, 1.36, 22.388], [9.308, 6.697, 19.777], [10.263, 0.178, 17.943], [7.552, 8.359, 22.384], [3.746, 10.04, 19.807], [2.61, 4.86, 20.274], [5.284, 6.57, 18.209], [3.718, 10.11, 21.904], [4.966, 6.608, 23.487], [6.439, 6.608, 22.097], [3.718, 6.612, 21.903], [7.806, 4.862, 20.24], [6.532, 1.578, 16.424], [0.86, 8.359, 23.911], [8.649, 5.97, 15.678], [2.684, 0.058, 18.123], [9.18, 3.134, 19.84], [5.034, 1.23, 19.811], [1.245, 5.956, 15.67], [0.86, 1.358, 23.911], [4.784, 6.542, 15.186], [6.111, 4.858, 23.909], [7.778, 8.371, 20.15], [5.208, 3.118, 18.128], [4.662, 5.322, 11.934], [10.196, 9.854, 16.118], [2.502, 3.074, 18.386], [6.246, 3.272, 13.256], [0.028, 3.131, 18.269], [5.07, 1.068, 14.062], [5.569, 3.882, 14.426], [5.194, 10.008, 17.384], [10.148, 6.837, 16.184], [6.534, 4.907, 18.615], [6.65, 6.422, 15.33], [10.407, 6.141, 18.021], [7.679, 3.217, 18.442], [5.09, 8.515, 19.767], [4.967, 3.289, 16.044], [10.381, 4.882, 20.17], [7.02, 6.617, 13.659], [5.869, 1.77, 12.9], [3.526, 4.358, 16.229], [4.123, 1.626, 15.232], [5.501, 10.168, 14.592], [6.851, 8.206, 16.28], [8.538, 10.442, 15.416], [6.702, 10.187, 15.994], [2.998, 8.438, 16.031]]}, "structure_after_r2SCAN": {"cell_angstrom": [10.5, 10.5, 29.0], "elements": "O Si O Si O O O O O O Si O Si O O O O Si O Si O O O Si O O Si O O O O Si Si Si O O Si O Si O O O O O O O Si Si Si O Si O Si Si O Si O O O O Si O Si Si O O O O O O Si O O Hf O O Hf Hf Hf Hf O Hf O O Hf O Hf Hf Hf Hf O Hf O O O Hf O O Hf Hf O O O O O O O O O O O Hf Hf O O O O O Hf O Hf Hf O Hf Hf O O O Hf O O O O O O O Hf O O O O O O O O Ta O Be O Be O O Ta Ta Ta O O O Ta O O O O O O O O Ta O", "tags": "0111001110100100101001000110011000001110001100011101000001111011111110112112122221121222211112211221122221221212112122212112111222211211111212111111111111111111111111111", "positions_angstrom": [[3.092, 1.121, 7.455], [0.387, 8.62, 11.243], [5.388, 5.944, 9.537], [5.843, 9.114, 10.657], [2.183, 6.984, 5.663], [3.866, 6.94, 7.704], [1.761, 2.186, 9.493], [10.21, 8.18, 9.823], [2.84, 0.737, 11.422], [9.058, 6.115, 8.373], [2.86, 9.855, 10.541], [5.565, 9.463, 7.296], [1.804, 0.98, 8.42], [0.304, 5.738, 10.323], [3.583, 2.873, 5.641], [0.832, 9.074, 6.302], [9.378, 1.372, 9.853], [8.568, 6.41, 6.862], [1.974, 10.096, 9.213], [7.041, 9.083, 7.858], [3.903, 4.361, 7.938], [0.045, 7.469, 12.322], [1.005, 6.893, 7.975], [4.42, 4.039, 6.423], [9.868, 6.897, 5.973], [5.658, 7.748, 11.473], [6.9, 1.299, 11.768], [9.535, 0.22, 5.294], [8.294, 2.97, 7.923], [0.098, 8.483, 15.194], [4.361, 9.496, 10.132], [8.001, 0.454, 5.827], [0.483, 0.132, 6.029], [3.167, 1.306, 5.85], [6.786, 10.088, 5.089], [8.024, 4.979, 6.24], [3.094, 4.97, 11.51], [7.328, 5.794, 11.227], [8.305, 4.601, 11.711], [7.524, 7.674, 7.104], [7.779, 2.079, 5.648], [0.487, 0.898, 7.475], [6.917, 8.941, 9.448], [9.652, 5.041, 12.52], [7.997, 10.326, 7.356], [5.934, 3.531, 6.63], [3.774, 6.914, 6.06], [8.301, 2.563, 9.514], [2.003, 2.108, 11.1], [2.03, 8.678, 11.273], [7.532, 3.424, 6.572], [0.54, 2.03, 11.822], [3.947, 5.738, 8.811], [5.308, 9.598, 5.699], [4.627, 8.132, 5.348], [0.841, 7.464, 6.451], [4.285, 0.281, 5.282], [6.91, 2.024, 10.278], [6.372, 10.28, 11.618], [10.301, 10.052, 11.629], [9.79, 1.057, 11.403], [4.343, 5.45, 5.596], [10.371, 6.714, 9.122], [5.78, 6.184, 11.104], [8.78, 3.85, 10.349], [1.873, 5.547, 12.421], [2.908, 3.356, 11.56], [2.893, 5.595, 10.016], [8.445, 1.206, 12.298], [1.712, 0.873, 5.217], [0.36, 5.926, 11.942], [7.472, 3.627, 12.619], [3.622, 3.229, 22.086], [3.154, 6.539, 16.417], [2.44, 1.472, 20.473], [8.823, 8.476, 24.04], [1.114, 1.587, 18.846], [10.12, 3.225, 23.669], [2.208, 8.477, 22.568], [4.872, 3.225, 23.67], [6.343, 10.225, 22.278], [6.499, 1.568, 18.716], [9.586, 8.516, 17.411], [8.872, 6.724, 22.083], [9.141, 10.156, 19.887], [8.822, 1.478, 24.04], [10.119, 6.724, 23.668], [10.121, 10.224, 23.669], [7.457, 1.475, 22.565], [1.172, 4.886, 18.886], [2.572, 8.458, 20.432], [3.833, 3.178, 19.962], [5.039, 4.937, 20.105], [8.872, 10.224, 22.083], [3.574, 8.478, 24.044], [6.495, 8.369, 18.596], [7.538, 10.256, 18.353], [3.573, 4.982, 24.044], [2.207, 4.978, 22.569], [3.778, 6.804, 19.935], [1.351, 0.412, 15.996], [0.764, 4.975, 24.091], [3.573, 1.478, 24.043], [8.823, 4.977, 24.041], [1.094, 6.727, 22.28], [2.581, 6.378, 18.373], [8.873, 3.225, 22.082], [6.016, 8.474, 24.088], [10.25, 1.45, 20.318], [6.345, 3.225, 22.28], [7.727, 1.468, 20.374], [4.871, 10.224, 23.67], [3.288, 10.422, 16.418], [10.193, 8.516, 20.141], [6.015, 1.475, 24.091], [6.38, 4.848, 16.794], [1.094, 3.225, 22.281], [1.094, 10.227, 22.28], [7.458, 4.975, 22.565], [7.64, 6.612, 18.551], [2.206, 1.476, 22.569], [9.212, 6.815, 19.955], [10.244, 0.262, 18.129], [7.457, 8.476, 22.565], [3.66, 10.156, 20.002], [2.516, 4.975, 20.462], [5.19, 6.688, 18.348], [3.622, 10.226, 22.085], [4.87, 6.724, 23.669], [6.343, 6.725, 22.278], [3.623, 6.728, 22.084], [7.704, 4.988, 20.415], [6.52, 1.694, 16.6], [0.765, 8.476, 24.092], [8.653, 6.127, 15.822], [2.676, 0.221, 18.297], [9.096, 3.246, 20.018], [4.948, 1.341, 19.981], [1.281, 6.08, 15.904], [0.765, 1.474, 24.093], [4.794, 6.689, 15.35], [6.015, 4.974, 24.091], [7.68, 8.487, 20.314], [5.138, 3.212, 18.281], [4.63, 5.334, 11.956], [10.2, 9.97, 16.282], [2.431, 3.207, 18.555], [6.242, 3.332, 13.327], [-0.055, 3.246, 18.461], [5.072, 1.164, 14.162], [5.658, 3.942, 14.562], [5.196, 10.137, 17.522], [10.162, 6.957, 16.359], [6.464, 5.024, 18.774], [6.655, 6.521, 15.458], [10.323, 6.258, 18.21], [7.602, 3.328, 18.625], [4.995, 8.642, 19.899], [5.0, 3.376, 16.173], [10.282, 4.997, 20.357], [6.993, 6.662, 13.781], [5.817, 1.845, 12.95], [3.568, 4.466, 16.36], [4.145, 1.726, 15.357], [5.58, 10.298, 14.698], [6.837, 8.328, 16.425], [8.559, 10.585, 15.575], [6.725, 10.307, 16.133], [3.013, 8.55, 16.301]]}, "run_times": ["melt and quench of 2 cells with the learned potential PET-MAD, 64 runs (169 atoms): 2,091 to 5,476 s each on 4 vCPUs (AMD EPYC, Intel Xeon).", "r²SCAN relaxation, 128 runs (169 atoms): 141 to 1,250 s each on 16 vCPUs (AMD EPYC, Intel Xeon).", "HSE06 single point, 4 runs (169 atoms): 439 to 1,078 s each on 16 vCPUs (AMD EPYC, Intel Xeon)."]}